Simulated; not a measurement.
{"formula": "ZrMo2", "space_group": "Fd-3m", "property": "relaxed structure and ground state", "method": {"name": "rVV10", "program": "VASP 6.6.1", "in_general": "The crystal is relaxed with density functional theory in VASP, a plane-wave PAW code, using rVV10, a nonlocal van der Waals functional, with spin. DFT starts from a learned potential's guess (PET-MAD or PET-OMat) where that lies near the starting structure, and from the starting structure too where the guess goes far. A few collinear magnetic orders are tried wherever a moment survives, and the relaxation keeps the starting symmetry unless such an order lowers it. All this is at 0 K, for perfectly ordered crystals, without zero-point energy, spin–orbit coupling or a Hubbard U. VASP gives the energies, forces and stresses, and our own optimiser moves the atoms and the cell, with the stress corrected for the finite cutoff."}, "structure": {"origin_choice": 2, "cell": {"a": 7.663}, "sites": [["Zr", "8a", 0.125, 0.125, 0.125], ["Mo", "16d", 0.5, 0.5, 0.5]], "relaxed_in": "rVV10", "starting_structure": "a measured one from the Crystallography Open Database", "before_relaxation": {"space_group": "Fd-3m", "origin_choice": 2, "cell": {"a": 7.587}, "sites": [["Zr", "8a", 0.125, 0.125, 0.125], ["Mo", "16d", 0.5, 0.5, 0.5]]}}, "values": {"volume_Å3_per_atom": 18.75, "density_g_per_cm3": 8.36, "formation_energy_eV_per_atom": -0.118, "band_gap_eV": 0.0, "magnetic_order": "none"}, "measured": ["Measured at an unlisted temperature: a = 7.587 Å (Rapp, Journal of the Less-Common Metals 21, 27, 1970; COD 1522745). The relaxed volume is 3.0% larger."], "notes_on_the_results": {"notes": ["Relaxed ZrMo₂: space group Fd-3m, 6 atoms in the primitive cell, 18.75 Å³ per atom, 8.36 g/cm³", "Neighbours: Zr has 12 Mo at 3.18 Å and 4 Zr at 3.32 Å. Mo has 6 Mo at 2.71 Å and 6 Zr at 3.18 Å [icosahedron].", "Formation energy: −0.118 eV per atom, from hcp Zr (space group P6_3/mmc) and bcc Mo (space group Im-3m).", "Magnetism: no moments. No lower state came from starting with parallel spins.", "Band gap (rVV10): none, so it is a metal. The density of states at the Fermi level, averaged over about 0.1 eV, is 0.55 per eV per atom."]}, "run_times": {"this_calculation": ["VASP, rVV10 single point, 4 runs (6 atoms): from 23 s (6×6×6 k-mesh, light settings) to 48 s (432 k-points) on 16 vCPUs, summing to 2.5 min.", "The learned potential PET-OMat, finite-difference Hessian to precondition DFT's relaxation (6 atoms): 7 s on 4 vCPUs (AMD EPYC).", "VASP, rVV10 relaxation (6 atoms, 6×6×6 k-mesh, 3 steps): 76 s on 16 vCPUs (Intel Xeon).", "VASP, rVV10 single point with band energies (6 atoms, 432 k-points, bands at 45 k-points): 65 s on 16 vCPUs (AMD EPYC).", "Together these used 78 vCPU-minutes."]}}